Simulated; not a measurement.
{"material": "amorphous Al₀.₆Ti₀.₄O₁.₇ on GaN", "family": "amorphous insulators on GaN and silicon carbide", "design": {"channel": "GaN", "host": "Al", "guest": "Ti", "share": 0.4, "nitrogen": 0}, "what": "one periodic stack of amorphous Al₀.₆Ti₀.₄O₁.₇ and GaN(0001), with two interfaces", "formula": "Al26Ga120Ti17H18N120O82", "method": "Quenched from the melt with the learned potential PET-MAD, and partly relaxed in r²SCAN with the channel's inner planes held. The barriers use this stack's line-up, HSE06 edges for the channel, and dielectric-dependent PBE0 edges for the vibrating glass. The channel is two mirrored halves, whose backs are capped with hydrogen and face each other across a gap.", "check_against_measurements": {"summary": "Barriers for holes were compared with 18 photoemission values from three groups, mostly of simple oxides on GaN. A change of insulator within one group's values was 0.63 eV off, against 1.03 eV for predicting no change, but among the metal oxides alone it was hardly better than predicting no change. Barriers for electrons failed the same check (1.6 eV off, no better than no change), and oxynitrides, the interface's own dipole and the other properties are unchecked.", "properties": {"barrier for holes": {"bar": "missed, with an error in a change of 0.63 eV, where 0.5 was allowed and predicting no change gives 1.03", "least_change_taken_as_resolved": "0.65 eV"}}, "failed": {"barrier for electrons": "an error in a change of 1.63 eV, against a bar of 0.50 and 1.60 for predicting no change"}}, "known_limit": "Against 12 measured cases on GaN and SiC, ten of this method's conduction edges were within about 0.8 eV, as often high as low. MgO's was about 3 eV too low, and that of an oxide of Al and Ti 1.5 eV too high. So a change in the barrier for electrons between insulators was no better than predicting none.", "caveats": ["By our own rule, a cell is partly crystallised if its cations' strongest Bragg peak is over half a perfect crystal's. Glassy ones have 0.15 to 0.4 of it, and some lie between.", "The hybrid's gaps of these glasses can miss those of real films by about 2 eV either way. Silica's is 9.9 eV against a measured 8.9 (Afanas'ev and Stesmans, 2000), and MgO's barriers on GaN are 2.3 eV for holes and 0.1 for electrons, against a measured 1.2 and 2.8 (Supardan and colleagues, 2019)."], "why_null": "On GaN, this method put the conduction edge about 3 eV too low for MgO, and 1.5 eV too high for an oxide of Al and Ti, so it gives no barrier for electrons for insulators like those.", "against_photoemission": "This very pair wasn't compared. In the check's Al₀.₆₄Ti₀.₃₆O₁.₆₈ on GaN, the insulator's conduction edge over the channel's valence edge is 1.55 eV above one group's measured value, and the barrier for holes is 0.66 eV above one group's measured value. This design may miss by another amount.", "quench_ps": 13.8, "partly_crystallised": false, "strongest_bragg_peak_of_the_cations": 0.302, "barriers_ev": {"electrons": null, "holes": 1.112}, "r2scan_gap_at_one_k_point_ev": 2.421, "largest_force_left_ev_angstrom": 0.09, "structure_from_learned_potential": {"lattice_angstrom": [[9.567, 5.524, 0.0], [-9.567, 5.524, 0.0], [0.0, 0.0, 45.885]], "sites_fractional": [["Ga", 0.997, 0.5031, 0.6085], ["Ga", 0.1821, 0.8409, 0.6123], ["Ga", 0.0038, 1.0, 0.6126], ["Ga", 0.1613, 0.3326, 0.6113], ["Ga", 0.3246, 0.6607, 0.6118], ["Ga", 0.3305, 0.1734, 0.6121], ["Ga", 0.5032, 0.5026, 0.6122], ["Ga", 0.6631, 0.8308, 0.6105], ["Ga", 0.4873, 0.9858, 0.617], ["Ga", 0.6609, 0.3316, 0.6114], ["Ga", 0.8365, 0.6679, 0.6092], ["Ga", 0.8254, 0.1622, 0.6059], ["N", 0.1647, 0.6678, 0.5963], ["N", 0.3399, 0.0132, 0.5976], ["N", 0.1652, 0.1701, 0.5968], ["N", 0.3326, 0.4977, 0.5986], ["N", 0.4927, 0.8266, 0.5983], ["N", 0.499, 0.3356, 0.5977], ["N", 0.6678, 0.6669, 0.5964], ["N", 0.8334, 0.9986, 0.5979], ["N", 0.6587, 0.1637, 0.5986], ["N", 0.8268, 0.4958, 0.5964], ["N", 0.0078, 0.8346, 0.5984], ["N", 0.9946, 0.3318, 0.597], ["Ga", 0.1672, 0.6679, 0.5544], ["Ga", 0.3349, 0.0023, 0.5554], ["Ga", 0.1671, 0.1671, 0.5549], ["Ga", 0.3339, 0.5001, 0.5554], ["Ga", 0.4985, 0.833, 0.5556], ["Ga", 0.4994, 0.3334, 0.5551], ["Ga", 0.6663, 0.6661, 0.5545], ["Ga", 0.8339, 0.9986, 0.5545], ["Ga", 0.6633, 0.1659, 0.5551], ["Ga", 0.8318, 0.4991, 0.5542], ["Ga", 0.0023, 0.8339, 0.5554], ["Ga", 0.0005, 0.3337, 0.554], ["N", 0.0, 0.5, 0.5409], ["N", 0.1667, 0.8333, 0.5409], ["N", 0.0, 0.0, 0.5409], ["N", 0.1667, 0.3333, 0.5409], ["N", 0.3333, 0.6667, 0.5409], ["N", 0.3333, 0.1667, 0.5409], ["N", 0.5, 0.5, 0.5409], ["N", 0.6667, 0.8333, 0.5409], ["N", 0.5, 0.0, 0.5409], ["N", 0.6667, 0.3333, 0.5409], ["N", 0.8333, 0.6667, 0.5409], ["N", 0.8333, 0.1667, 0.5409], ["Ga", 0.0, 0.5, 0.4983], ["Ga", 0.1667, 0.8333, 0.4983], ["Ga", 0.0, 0.0, 0.4983], ["Ga", 0.1667, 0.3333, 0.4983], ["Ga", 0.3333, 0.6667, 0.4983], ["Ga", 0.3333, 0.1667, 0.4983], ["Ga", 0.5, 0.5, 0.4983], ["Ga", 0.6667, 0.8333, 0.4983], ["Ga", 0.5, 0.0, 0.4983], ["Ga", 0.6667, 0.3333, 0.4983], ["Ga", 0.8333, 0.6667, 0.4983], ["Ga", 0.8333, 0.1667, 0.4983], ["N", 0.1667, 0.6667, 0.4843], ["N", 0.3333, 1.0, 0.4843], ["N", 0.1667, 0.1667, 0.4843], ["N", 0.3333, 0.5, 0.4843], ["N", 0.5, 0.8333, 0.4843], ["N", 0.5, 0.3333, 0.4843], ["N", 0.6667, 0.6667, 0.4843], ["N", 0.8333, 1.0, 0.4843], ["N", 0.6667, 0.1667, 0.4843], ["N", 0.8333, 0.5, 0.4843], ["N", 0.0, 0.8333, 0.4843], ["N", 1.0, 0.3333, 0.4843], ["Ga", 0.1667, 0.6667, 0.4417], ["Ga", 0.3333, 1.0, 0.4417], ["Ga", 0.1667, 0.1667, 0.4417], ["Ga", 0.3333, 0.5, 0.4417], ["Ga", 0.5, 0.8333, 0.4417], ["Ga", 0.5, 0.3333, 0.4417], ["Ga", 0.6667, 0.6667, 0.4417], ["Ga", 0.8333, 1.0, 0.4417], ["Ga", 0.6667, 0.1667, 0.4417], ["Ga", 0.8333, 0.5, 0.4417], ["Ga", 0.0, 0.8333, 0.4417], ["Ga", 1.0, 0.3333, 0.4417], ["N", 0.0, 0.5, 0.4277], ["N", 0.1667, 0.8333, 0.4277], ["N", 0.0, 0.0, 0.4277], ["N", 0.1667, 0.3333, 0.4277], ["N", 0.3333, 0.6667, 0.4277], ["N", 0.3333, 0.1667, 0.4277], ["N", 0.5, 0.5, 0.4277], ["N", 0.6667, 0.8333, 0.4277], ["N", 0.5, 0.0, 0.4277], ["N", 0.6667, 0.3333, 0.4277], ["N", 0.8333, 0.6667, 0.4277], ["N", 0.8333, 0.1667, 0.4277], ["Ga", 0.0, 0.5, 0.3851], ["Ga", 0.1667, 0.8333, 0.3851], ["Ga", 0.0, 0.0, 0.3851], ["Ga", 0.1667, 0.3333, 0.3851], ["Ga", 0.3333, 0.6667, 0.3851], ["Ga", 0.3333, 0.1667, 0.3851], ["Ga", 0.5, 0.5, 0.3851], ["Ga", 0.6667, 0.8333, 0.3851], ["Ga", 0.5, 0.0, 0.3851], ["Ga", 0.6667, 0.3333, 0.3851], ["Ga", 0.8333, 0.6667, 0.3851], ["Ga", 0.8333, 0.1667, 0.3851], ["N", 0.1667, 0.6667, 0.3711], ["N", 0.3333, 1.0, 0.3711], ["N", 0.1667, 0.1667, 0.3711], ["N", 0.3333, 0.5, 0.3711], ["N", 0.5, 0.8333, 0.3711], ["N", 0.5, 0.3333, 0.3711], ["N", 0.6667, 0.6667, 0.3711], ["N", 0.8333, 1.0, 0.3711], ["N", 0.6667, 0.1667, 0.3711], ["N", 0.8333, 0.5, 0.3711], ["N", 0.0, 0.8333, 0.3711], ["N", 1.0, 0.3333, 0.3711], ["H", 0.3333, 1.0, 0.3489], ["H", 0.1667, 0.1667, 0.3489], ["H", 0.3333, 0.5, 0.3489], ["H", 0.5, 0.8333, 0.3489], ["H", 0.6667, 0.6667, 0.3489], ["H", 0.6667, 0.1667, 0.3489], ["H", 0.8333, 0.5, 0.3489], ["H", 0.0, 0.8333, 0.3489], ["H", 1.0, 0.3333, 0.3489], ["Ga", 0.996, 0.4983, 0.997], ["Ga", 0.1682, 0.8352, 0.0004], ["Ga", 0.998, 0.9991, 1.0], ["Ga", 0.167, 0.3342, 0.0016], ["Ga", 0.3326, 0.6672, 0.0009], ["Ga", 0.3362, 0.169, 0.0018], ["Ga", 0.4986, 0.5002, 0.0008], ["Ga", 0.6657, 0.8299, 0.9994], ["Ga", 0.4996, 0.0011, 0.9988], ["Ga", 0.6672, 0.3311, 0.001], ["Ga", 0.8363, 0.6684, 0.0014], ["Ga", 0.8335, 0.1659, 0.0002], ["N", 0.1624, 0.663, 0.0131], ["N", 0.3341, 0.0009, 0.0143], ["N", 0.1663, 0.1654, 0.0142], ["N", 0.3313, 0.5009, 0.015], ["N", 0.5014, 0.8355, 0.0134], ["N", 0.5035, 0.3363, 0.0149], ["N", 0.6673, 0.6653, 0.0143], ["N", 0.8303, 0.9977, 0.0138], ["N", 0.6663, 0.1634, 0.0142], ["N", 0.8336, 0.499, 0.0137], ["N", 0.0033, 0.8371, 0.0147], ["N", 0.0001, 0.3363, 0.0136], ["Ga", 0.1654, 0.6653, 0.056], ["Ga", 0.3337, 0.9999, 0.0566], ["Ga", 0.1664, 0.166, 0.0567], ["Ga", 0.3331, 0.5003, 0.057], ["Ga", 0.5008, 0.8343, 0.0562], ["Ga", 0.501, 0.3342, 0.057], ["Ga", 0.6668, 0.6666, 0.0566], ["Ga", 0.8327, 0.9995, 0.0564], ["Ga", 0.6664, 0.1656, 0.0565], ["Ga", 0.834, 0.4998, 0.0563], ["Ga", 0.001, 0.8344, 0.0568], ["Ga", 1.0, 0.3345, 0.0563], ["N", 0.0, 0.5, 0.0706], ["N", 0.1667, 0.8333, 0.0706], ["N", 0.0, 0.0, 0.0706], ["N", 0.1667, 0.3333, 0.0706], ["N", 0.3333, 0.6667, 0.0706], ["N", 0.3333, 0.1667, 0.0706], ["N", 0.5, 0.5, 0.0706], ["N", 0.6667, 0.8333, 0.0706], ["N", 0.5, 0.0, 0.0706], ["N", 0.6667, 0.3333, 0.0706], ["N", 0.8333, 0.6667, 0.0706], ["N", 0.8333, 0.1667, 0.0706], ["Ga", 0.0, 0.5, 0.1132], ["Ga", 0.1667, 0.8333, 0.1132], ["Ga", 0.0, 0.0, 0.1132], ["Ga", 0.1667, 0.3333, 0.1132], ["Ga", 0.3333, 0.6667, 0.1132], ["Ga", 0.3333, 0.1667, 0.1132], ["Ga", 0.5, 0.5, 0.1132], ["Ga", 0.6667, 0.8333, 0.1132], ["Ga", 0.5, 0.0, 0.1132], ["Ga", 0.6667, 0.3333, 0.1132], ["Ga", 0.8333, 0.6667, 0.1132], ["Ga", 0.8333, 0.1667, 0.1132], ["N", 0.1667, 0.6667, 0.1272], ["N", 0.3333, 1.0, 0.1272], ["N", 0.1667, 0.1667, 0.1272], ["N", 0.3333, 0.5, 0.1272], ["N", 0.5, 0.8333, 0.1272], ["N", 0.5, 0.3333, 0.1272], ["N", 0.6667, 0.6667, 0.1272], ["N", 0.8333, 1.0, 0.1272], ["N", 0.6667, 0.1667, 0.1272], ["N", 0.8333, 0.5, 0.1272], ["N", 0.0, 0.8333, 0.1272], ["N", 1.0, 0.3333, 0.1272], ["Ga", 0.1667, 0.6667, 0.1698], ["Ga", 0.3333, 1.0, 0.1698], ["Ga", 0.1667, 0.1667, 0.1698], ["Ga", 0.3333, 0.5, 0.1698], ["Ga", 0.5, 0.8333, 0.1698], ["Ga", 0.5, 0.3333, 0.1698], ["Ga", 0.6667, 0.6667, 0.1698], ["Ga", 0.8333, 1.0, 0.1698], ["Ga", 0.6667, 0.1667, 0.1698], ["Ga", 0.8333, 0.5, 0.1698], ["Ga", 0.0, 0.8333, 0.1698], ["Ga", 1.0, 0.3333, 0.1698], ["N", 0.0, 0.5, 0.1838], ["N", 0.1667, 0.8333, 0.1838], ["N", 0.0, 0.0, 0.1838], ["N", 0.1667, 0.3333, 0.1838], ["N", 0.3333, 0.6667, 0.1838], ["N", 0.3333, 0.1667, 0.1838], ["N", 0.5, 0.5, 0.1838], ["N", 0.6667, 0.8333, 0.1838], ["N", 0.5, 0.0, 0.1838], ["N", 0.6667, 0.3333, 0.1838], ["N", 0.8333, 0.6667, 0.1838], ["N", 0.8333, 0.1667, 0.1838], ["Ga", 0.0, 0.5, 0.2264], ["Ga", 0.1667, 0.8333, 0.2264], ["Ga", 0.0, 0.0, 0.2264], ["Ga", 0.1667, 0.3333, 0.2264], ["Ga", 0.3333, 0.6667, 0.2264], ["Ga", 0.3333, 0.1667, 0.2264], ["Ga", 0.5, 0.5, 0.2264], ["Ga", 0.6667, 0.8333, 0.2264], ["Ga", 0.5, 0.0, 0.2264], ["Ga", 0.6667, 0.3333, 0.2264], ["Ga", 0.8333, 0.6667, 0.2264], ["Ga", 0.8333, 0.1667, 0.2264], ["N", 0.1667, 0.6667, 0.2404], ["N", 0.3333, 1.0, 0.2404], ["N", 0.1667, 0.1667, 0.2404], ["N", 0.3333, 0.5, 0.2404], ["N", 0.5, 0.8333, 0.2404], ["N", 0.5, 0.3333, 0.2404], ["N", 0.6667, 0.6667, 0.2404], ["N", 0.8333, 1.0, 0.2404], ["N", 0.6667, 0.1667, 0.2404], ["N", 0.8333, 0.5, 0.2404], ["N", 0.0, 0.8333, 0.2404], ["N", 1.0, 0.3333, 0.2404], ["H", 0.3333, 1.0, 0.2626], ["H", 0.1667, 0.1667, 0.2626], ["H", 0.3333, 0.5, 0.2626], ["H", 0.5, 0.8333, 0.2626], ["H", 0.6667, 0.6667, 0.2626], ["H", 0.6667, 0.1667, 0.2626], ["H", 0.8333, 0.5, 0.2626], ["H", 0.0, 0.8333, 0.2626], ["H", 1.0, 0.3333, 0.2626], ["O", 0.8765, 0.9381, 0.7414], ["O", 0.0958, 0.7259, 0.8589], ["O", 0.7096, 0.3446, 0.7365], ["O", 0.8818, 0.366, 0.6919], ["O", 0.1871, 0.1846, 0.9197], ["Al", 0.4899, 0.3233, 0.674], ["O", 0.8356, 0.0475, 0.6874], ["O", 0.4562, 0.7802, 0.6898], ["O", 0.3834, 0.3221, 0.8119], ["O", 0.3739, 0.5004, 0.9142], ["O", 0.4743, 0.0109, 0.9587], ["Al", 0.387, 0.6368, 0.7162], ["O", 0.3333, 0.2244, 0.6524], ["O", 0.357, 0.7362, 0.8584], ["Al", 0.3834, 0.273, 0.7305], ["O", 0.4169, 0.8166, 0.7975], ["Ti", 0.1388, 0.484, 0.6744], ["Al", 0.6993, 0.7586, 0.7393], ["Al", 0.8442, 0.316, 0.9383], ["O", 0.6249, 0.066, 0.8157], ["Al", 0.1592, 0.1809, 0.6659], ["O", 0.985, 0.5054, 0.6482], ["O", 0.1219, 0.2736, 0.859], ["O", 0.6577, 0.7883, 0.9593], ["O", 0.0973, 0.9652, 0.8791], ["O", 0.6098, 0.9992, 0.6476], ["O", 0.6498, 0.5452, 0.8087], ["O", 0.8343, 0.6498, 0.6494], ["Al", 0.0286, 0.6817, 0.9406], ["Ti", 0.9541, 0.0955, 0.7175], ["O", 0.8477, 0.9163, 0.9083], ["O", 0.3064, 0.8735, 0.6442], ["Ti", 0.2814, 0.1429, 0.7928], ["Al", 0.9938, 0.7834, 0.8779], ["O", 0.3543, 0.0308, 0.9157], ["O", 0.1683, 0.3109, 0.9612], ["Ti", 0.7257, 0.5368, 0.8421], ["O", 0.6618, 0.83, 0.7723], ["O", 0.4366, 0.1817, 0.705], ["Al", 0.4759, 0.9987, 0.7927], ["O", 0.1523, 0.5691, 0.8174], ["O", 0.8667, 0.1936, 0.9607], ["O", 0.8372, 0.4708, 0.8594], ["Ti", 0.5068, 0.1928, 0.9388], ["Ti", 0.4772, 0.669, 0.9379], ["O", 0.8461, 0.231, 0.8559], ["O", 0.8625, 0.076, 0.8007], ["O", 0.71, 0.277, 0.9101], ["O", 0.876, 0.6962, 0.9624], ["Ti", 0.7715, 0.2397, 0.7204], ["Al", 0.2008, 0.6701, 0.8804], ["Al", 0.4879, 0.4764, 0.7908], ["Al", 0.7927, 0.8651, 0.8719], ["Al", 0.334, 0.6689, 0.8204], ["O", 0.2705, 0.6198, 0.6509], ["Ti", 0.6467, 0.927, 0.6787], ["O", 0.6792, 0.8021, 0.6495], ["O", 0.543, 0.4867, 0.8629], ["O", 0.6498, 0.3386, 0.654], ["Al", 0.5108, 0.8764, 0.8766], ["O", 0.1318, 0.321, 0.6518], ["O", 0.4948, 0.4198, 0.706], ["Al", 0.6498, 0.4683, 0.7314], ["O", 0.3035, 0.8902, 0.7085], ["O", 0.6462, 0.6526, 0.9141], ["Al", 0.4562, 0.0428, 0.7198], ["O", 0.1887, 0.724, 0.9151], ["O", 0.9056, 0.2096, 0.737], ["O", 0.6214, 0.0713, 0.7049], ["Al", 0.2496, 0.0894, 0.8984], ["Al", 0.8433, 0.9395, 0.7797], ["Al", 0.4444, 0.3139, 0.8469], ["O", 0.1213, 0.0849, 0.8126], ["O", 0.5983, 0.3069, 0.846], ["Al", 0.5192, 0.4903, 0.9001], ["O", 0.5358, 0.5046, 0.6527], ["Ti", 0.9118, 0.6907, 0.7755], ["O", 0.3747, 0.2103, 0.9624], ["O", 0.8262, 0.7273, 0.8604], ["O", 0.6715, 0.2979, 0.9612], ["Ti", 0.8046, 0.779, 0.9345], ["O", 0.5676, 0.0571, 0.8739], ["O", 0.4749, 0.3282, 0.9167], ["O", 0.3199, 0.6968, 0.7451], ["O", 0.9411, 0.7239, 0.9132], ["O", 0.2535, 0.4812, 0.7011], ["O", 0.1762, 0.8195, 0.9606], ["Ti", 0.6913, 0.6585, 0.6702], ["O", 0.5021, 0.395, 0.7585], ["Ti", 0.8267, 0.4727, 0.6704], ["O", 0.0464, 0.0219, 0.6503], ["Ti", 0.1017, 0.1085, 0.8505], ["O", 0.3576, 0.6941, 0.9608], ["Al", 0.0111, 0.3178, 0.8763], ["O", 0.4595, 0.4984, 0.962], ["O", 0.0821, 0.4965, 0.8728], ["Al", 0.1952, 0.7391, 0.7309], ["O", 0.902, 0.5923, 0.8104], ["O", 0.7563, 0.6357, 0.7497], ["O", 0.4163, 0.5891, 0.7982], ["O", 0.3566, 0.0463, 0.8059], ["O", 0.063, 0.7252, 0.754], ["Al", 0.3355, 0.8665, 0.9358], ["Al", 0.4686, 0.7292, 0.7707], ["O", 0.5095, 0.6419, 0.7408], ["Ti", 0.0083, 0.56, 0.8371], ["O", 0.9092, 0.0146, 0.8528], ["Al", 0.3328, 0.3395, 0.9409], ["O", 0.9664, 0.4976, 0.9544], ["O", 0.1467, 0.6446, 0.6961], ["O", 0.6501, 0.8753, 0.858], ["O", 0.6928, 0.7656, 0.7009], ["O", 0.7548, 0.5448, 0.6969], ["O", 0.1341, 0.1771, 0.7036], ["O", 0.9181, 0.8385, 0.7905], ["O", 0.4653, 0.8161, 0.9133], ["O", 0.4895, 0.0361, 0.7562], ["Al", 0.299, 0.7841, 0.6767], ["O", 0.9697, 0.0052, 0.9599], ["Ti", 0.0227, 0.1678, 0.9392], ["Ti", 0.7662, 0.0616, 0.8323], ["Ti", 0.6873, 0.2404, 0.8704], ["O", 0.3064, 0.1855, 0.8658], ["O", 0.964, 0.2714, 0.9132], ["O", 0.2579, 0.1556, 0.7546]]}, "structure_after_r2scan": {"lattice_angstrom": [[9.567, 5.524, 0.0], [-9.567, 5.524, 0.0], [0.0, 0.0, 45.885]], "sites_fractional": [["Ga", 0.0006, 0.505, 0.6086], ["Ga", 0.1875, 0.8428, 0.6121], ["Ga", 0.0077, 0.0017, 0.6126], ["Ga", 0.1635, 0.3338, 0.6114], ["Ga", 0.3285, 0.6622, 0.6115], ["Ga", 0.3343, 0.1751, 0.612], ["Ga", 0.5062, 0.5037, 0.6124], ["Ga", 0.6671, 0.832, 0.6108], ["Ga", 0.4934, 0.9873, 0.6168], ["Ga", 0.6645, 0.3335, 0.6115], ["Ga", 0.8396, 0.6698, 0.6092], ["Ga", 0.8247, 0.1603, 0.6076], ["N", 0.1687, 0.6693, 0.5961], ["N", 0.3431, 0.0149, 0.5974], ["N", 0.169, 0.1723, 0.5968], ["N", 0.3352, 0.4984, 0.5985], ["N", 0.4971, 0.8276, 0.5981], ["N", 0.5025, 0.3374, 0.5977], ["N", 0.6704, 0.6676, 0.5964], ["N", 0.8366, 0.9997, 0.598], ["N", 0.6608, 0.1654, 0.5984], ["N", 0.8301, 0.4974, 0.5965], ["N", 0.0114, 0.836, 0.5984], ["N", 0.9951, 0.3315, 0.5976], ["Ga", 0.1676, 0.6682, 0.5543], ["Ga", 0.3353, 0.0028, 0.5554], ["Ga", 0.1676, 0.1675, 0.555], ["Ga", 0.3342, 0.5, 0.5555], ["Ga", 0.4991, 0.8331, 0.5556], ["Ga", 0.4998, 0.3337, 0.5552], ["Ga", 0.6665, 0.6662, 0.5546], ["Ga", 0.8343, 0.9991, 0.5548], ["Ga", 0.6639, 0.1661, 0.5553], ["Ga", 0.832, 0.4992, 0.5544], ["Ga", 0.0028, 0.8342, 0.5555], ["Ga", 0.0001, 0.3333, 0.5546], ["N", 0.0, 0.5, 0.5409], ["N", 0.1667, 0.8333, 0.5409], ["N", 0.0, 0.0, 0.5409], ["N", 0.1667, 0.3333, 0.5409], ["N", 0.3333, 0.6667, 0.5409], ["N", 0.3333, 0.1667, 0.5409], ["N", 0.5, 0.5, 0.5409], ["N", 0.6667, 0.8333, 0.5409], ["N", 0.5, 0.0, 0.5409], ["N", 0.6667, 0.3333, 0.5409], ["N", 0.8333, 0.6667, 0.5409], ["N", 0.8333, 0.1667, 0.5409], ["Ga", 0.0, 0.5, 0.4983], ["Ga", 0.1667, 0.8333, 0.4983], ["Ga", 0.0, 0.0, 0.4983], ["Ga", 0.1667, 0.3333, 0.4983], ["Ga", 0.3333, 0.6667, 0.4983], ["Ga", 0.3333, 0.1667, 0.4983], ["Ga", 0.5, 0.5, 0.4983], ["Ga", 0.6667, 0.8333, 0.4983], ["Ga", 0.5, 0.0, 0.4983], ["Ga", 0.6667, 0.3333, 0.4983], ["Ga", 0.8333, 0.6667, 0.4983], ["Ga", 0.8333, 0.1667, 0.4983], ["N", 0.1667, 0.6667, 0.4843], ["N", 0.3333, 1.0, 0.4843], ["N", 0.1667, 0.1667, 0.4843], ["N", 0.3333, 0.5, 0.4843], ["N", 0.5, 0.8333, 0.4843], ["N", 0.5, 0.3333, 0.4843], ["N", 0.6667, 0.6667, 0.4843], ["N", 0.8333, 1.0, 0.4843], ["N", 0.6667, 0.1667, 0.4843], ["N", 0.8333, 0.5, 0.4843], ["N", 0.0, 0.8333, 0.4843], ["N", 1.0, 0.3333, 0.4843], ["Ga", 0.1667, 0.6667, 0.4417], ["Ga", 0.3333, 1.0, 0.4417], ["Ga", 0.1667, 0.1667, 0.4417], ["Ga", 0.3333, 0.5, 0.4417], ["Ga", 0.5, 0.8333, 0.4417], ["Ga", 0.5, 0.3333, 0.4417], ["Ga", 0.6667, 0.6667, 0.4417], ["Ga", 0.8333, 1.0, 0.4417], ["Ga", 0.6667, 0.1667, 0.4417], ["Ga", 0.8333, 0.5, 0.4417], ["Ga", 0.0, 0.8333, 0.4417], ["Ga", 1.0, 0.3333, 0.4417], ["N", 0.0, 0.5, 0.4277], ["N", 0.1667, 0.8333, 0.4277], ["N", 0.0, 0.0, 0.4277], ["N", 0.1667, 0.3333, 0.4277], ["N", 0.3333, 0.6667, 0.4277], ["N", 0.3333, 0.1667, 0.4277], ["N", 0.5, 0.5, 0.4277], ["N", 0.6667, 0.8333, 0.4277], ["N", 0.5, 0.0, 0.4277], ["N", 0.6667, 0.3333, 0.4277], ["N", 0.8333, 0.6667, 0.4277], ["N", 0.8333, 0.1667, 0.4277], ["Ga", 0.0, 0.5, 0.3851], ["Ga", 0.1667, 0.8333, 0.3851], ["Ga", 0.0, 0.0, 0.3851], ["Ga", 0.1667, 0.3333, 0.3851], ["Ga", 0.3333, 0.6667, 0.3851], ["Ga", 0.3333, 0.1667, 0.3851], ["Ga", 0.5, 0.5, 0.3851], ["Ga", 0.6667, 0.8333, 0.3851], ["Ga", 0.5, 0.0, 0.3851], ["Ga", 0.6667, 0.3333, 0.3851], ["Ga", 0.8333, 0.6667, 0.3851], ["Ga", 0.8333, 0.1667, 0.3851], ["N", 0.1667, 0.6667, 0.3711], ["N", 0.3333, 1.0, 0.3711], ["N", 0.1667, 0.1667, 0.3711], ["N", 0.3333, 0.5, 0.3711], ["N", 0.5, 0.8333, 0.3711], ["N", 0.5, 0.3333, 0.3711], ["N", 0.6667, 0.6667, 0.3711], ["N", 0.8333, 1.0, 0.3711], ["N", 0.6667, 0.1667, 0.3711], ["N", 0.8333, 0.5, 0.3711], ["N", 0.0, 0.8333, 0.3711], ["N", 1.0, 0.3333, 0.3711], ["H", 0.3333, 1.0, 0.3489], ["H", 0.1667, 0.1667, 0.3489], ["H", 0.3333, 0.5, 0.3489], ["H", 0.5, 0.8333, 0.3489], ["H", 0.6667, 0.6667, 0.3489], ["H", 0.6667, 0.1667, 0.3489], ["H", 0.8333, 0.5, 0.3489], ["H", 0.0, 0.8333, 0.3489], ["H", 1.0, 0.3333, 0.3489], ["Ga", 0.995, 0.497, 0.997], ["Ga", 0.1661, 0.8329, 0.0001], ["Ga", 0.9962, 0.9976, 0.9996], ["Ga", 0.1657, 0.3332, 0.0017], ["Ga", 0.3312, 0.6664, 0.0007], ["Ga", 0.3334, 0.167, 0.0026], ["Ga", 0.4974, 0.499, 0.001], ["Ga", 0.6649, 0.8286, 0.9993], ["Ga", 0.498, 0.9991, 0.9989], ["Ga", 0.6654, 0.3287, 0.9997], ["Ga", 0.8349, 0.667, 0.001], ["Ga", 0.8323, 0.1647, 0.0001], ["N", 0.1613, 0.6617, 0.0133], ["N", 0.3322, 0.9988, 0.0143], ["N", 0.1639, 0.1641, 0.0144], ["N", 0.3303, 0.5003, 0.015], ["N", 0.5007, 0.8339, 0.0134], ["N", 0.5028, 0.3347, 0.0147], ["N", 0.6665, 0.6643, 0.0143], ["N", 0.8293, 0.9966, 0.0137], ["N", 0.665, 0.1624, 0.014], ["N", 0.8315, 0.4969, 0.0132], ["N", 0.0018, 0.8358, 0.0144], ["N", 0.999, 0.3352, 0.0136], ["Ga", 0.1652, 0.6651, 0.056], ["Ga", 0.3333, 0.9993, 0.0567], ["Ga", 0.1658, 0.1658, 0.0568], ["Ga", 0.3329, 0.5003, 0.057], ["Ga", 0.5008, 0.8341, 0.0562], ["Ga", 0.5014, 0.3343, 0.0569], ["Ga", 0.6668, 0.6666, 0.0566], ["Ga", 0.8325, 0.9994, 0.0563], ["Ga", 0.6662, 0.1657, 0.0564], ["Ga", 0.8334, 0.4993, 0.056], ["Ga", 0.0008, 0.8343, 0.0566], ["Ga", 0.9998, 0.3345, 0.0562], ["N", 0.0, 0.5, 0.0706], ["N", 0.1667, 0.8333, 0.0706], ["N", 0.0, 0.0, 0.0706], ["N", 0.1667, 0.3333, 0.0706], ["N", 0.3333, 0.6667, 0.0706], ["N", 0.3333, 0.1667, 0.0706], ["N", 0.5, 0.5, 0.0706], ["N", 0.6667, 0.8333, 0.0706], ["N", 0.5, 0.0, 0.0706], ["N", 0.6667, 0.3333, 0.0706], ["N", 0.8333, 0.6667, 0.0706], ["N", 0.8333, 0.1667, 0.0706], ["Ga", 0.0, 0.5, 0.1132], ["Ga", 0.1667, 0.8333, 0.1132], ["Ga", 0.0, 0.0, 0.1132], ["Ga", 0.1667, 0.3333, 0.1132], ["Ga", 0.3333, 0.6667, 0.1132], ["Ga", 0.3333, 0.1667, 0.1132], ["Ga", 0.5, 0.5, 0.1132], ["Ga", 0.6667, 0.8333, 0.1132], ["Ga", 0.5, 0.0, 0.1132], ["Ga", 0.6667, 0.3333, 0.1132], ["Ga", 0.8333, 0.6667, 0.1132], ["Ga", 0.8333, 0.1667, 0.1132], ["N", 0.1667, 0.6667, 0.1272], ["N", 0.3333, 1.0, 0.1272], ["N", 0.1667, 0.1667, 0.1272], ["N", 0.3333, 0.5, 0.1272], ["N", 0.5, 0.8333, 0.1272], ["N", 0.5, 0.3333, 0.1272], ["N", 0.6667, 0.6667, 0.1272], ["N", 0.8333, 1.0, 0.1272], ["N", 0.6667, 0.1667, 0.1272], ["N", 0.8333, 0.5, 0.1272], ["N", 0.0, 0.8333, 0.1272], ["N", 1.0, 0.3333, 0.1272], ["Ga", 0.1667, 0.6667, 0.1698], ["Ga", 0.3333, 1.0, 0.1698], ["Ga", 0.1667, 0.1667, 0.1698], ["Ga", 0.3333, 0.5, 0.1698], ["Ga", 0.5, 0.8333, 0.1698], ["Ga", 0.5, 0.3333, 0.1698], ["Ga", 0.6667, 0.6667, 0.1698], ["Ga", 0.8333, 1.0, 0.1698], ["Ga", 0.6667, 0.1667, 0.1698], ["Ga", 0.8333, 0.5, 0.1698], ["Ga", 0.0, 0.8333, 0.1698], ["Ga", 1.0, 0.3333, 0.1698], ["N", 0.0, 0.5, 0.1838], ["N", 0.1667, 0.8333, 0.1838], ["N", 0.0, 0.0, 0.1838], ["N", 0.1667, 0.3333, 0.1838], ["N", 0.3333, 0.6667, 0.1838], ["N", 0.3333, 0.1667, 0.1838], ["N", 0.5, 0.5, 0.1838], ["N", 0.6667, 0.8333, 0.1838], ["N", 0.5, 0.0, 0.1838], ["N", 0.6667, 0.3333, 0.1838], ["N", 0.8333, 0.6667, 0.1838], ["N", 0.8333, 0.1667, 0.1838], ["Ga", 0.0, 0.5, 0.2264], ["Ga", 0.1667, 0.8333, 0.2264], ["Ga", 0.0, 0.0, 0.2264], ["Ga", 0.1667, 0.3333, 0.2264], ["Ga", 0.3333, 0.6667, 0.2264], ["Ga", 0.3333, 0.1667, 0.2264], ["Ga", 0.5, 0.5, 0.2264], ["Ga", 0.6667, 0.8333, 0.2264], ["Ga", 0.5, 0.0, 0.2264], ["Ga", 0.6667, 0.3333, 0.2264], ["Ga", 0.8333, 0.6667, 0.2264], ["Ga", 0.8333, 0.1667, 0.2264], ["N", 0.1667, 0.6667, 0.2404], ["N", 0.3333, 1.0, 0.2404], ["N", 0.1667, 0.1667, 0.2404], ["N", 0.3333, 0.5, 0.2404], ["N", 0.5, 0.8333, 0.2404], ["N", 0.5, 0.3333, 0.2404], ["N", 0.6667, 0.6667, 0.2404], ["N", 0.8333, 1.0, 0.2404], ["N", 0.6667, 0.1667, 0.2404], ["N", 0.8333, 0.5, 0.2404], ["N", 0.0, 0.8333, 0.2404], ["N", 1.0, 0.3333, 0.2404], ["H", 0.3333, 1.0, 0.2626], ["H", 0.1667, 0.1667, 0.2626], ["H", 0.3333, 0.5, 0.2626], ["H", 0.5, 0.8333, 0.2626], ["H", 0.6667, 0.6667, 0.2626], ["H", 0.6667, 0.1667, 0.2626], ["H", 0.8333, 0.5, 0.2626], ["H", 0.0, 0.8333, 0.2626], ["H", 1.0, 0.3333, 0.2626], ["O", 0.8905, 0.9433, 0.7418], ["O", 0.095, 0.7218, 0.8571], ["O", 0.7271, 0.3495, 0.7351], ["O", 0.8975, 0.369, 0.6903], ["O", 0.1829, 0.1797, 0.9199], ["Al", 0.4994, 0.3268, 0.674], ["O", 0.8492, 0.0536, 0.6874], ["O", 0.4717, 0.7834, 0.689], ["O", 0.3951, 0.3228, 0.8118], ["O", 0.3683, 0.4952, 0.9149], ["O", 0.4673, 0.0032, 0.9589], ["Al", 0.4015, 0.643, 0.7159], ["O", 0.3417, 0.2273, 0.6525], ["O", 0.3573, 0.7306, 0.859], ["Al", 0.4051, 0.2823, 0.7312], ["O", 0.4283, 0.8172, 0.7979], ["Ti", 0.1499, 0.4888, 0.6749], ["Al", 0.713, 0.7649, 0.7393], ["Al", 0.8463, 0.3146, 0.9378], ["O", 0.6239, 0.0687, 0.8178], ["Al", 0.1674, 0.184, 0.6658], ["O", 0.9983, 0.5196, 0.6481], ["O", 0.1118, 0.2596, 0.8598], ["O", 0.6553, 0.7845, 0.9593], ["O", 0.0898, 0.9556, 0.8787], ["O", 0.6292, 0.0061, 0.6463], ["O", 0.6665, 0.5422, 0.8099], ["O", 0.8388, 0.6512, 0.6491], ["Al", 0.0258, 0.6758, 0.94], ["Ti", 0.9672, 0.0998, 0.7177], ["O", 0.8426, 0.9086, 0.9074], ["O", 0.3191, 0.8765, 0.6433], ["Ti", 0.2873, 0.145, 0.7925], ["Al", 0.9907, 0.7735, 0.877], ["O", 0.3452, 0.025, 0.9167], ["O", 0.167, 0.3095, 0.9613], ["Ti", 0.7131, 0.5241, 0.8451], ["O", 0.6744, 0.8359, 0.7722], ["O", 0.4511, 0.1882, 0.7052], ["Al", 0.4793, 0.998, 0.793], ["O", 0.1697, 0.5643, 0.8172], ["O", 0.8649, 0.1913, 0.9607], ["O", 0.8414, 0.4699, 0.8508], ["Ti", 0.4893, 0.1806, 0.94], ["Ti", 0.4753, 0.6646, 0.9383], ["O", 0.8407, 0.2159, 0.8573], ["O", 0.8654, 0.0844, 0.7995], ["O", 0.7319, 0.2891, 0.9075], ["O", 0.873, 0.6923, 0.9619], ["Ti", 0.7884, 0.2438, 0.7192], ["Al", 0.1946, 0.6621, 0.8792], ["Al", 0.5049, 0.4783, 0.7915], ["Al", 0.7886, 0.8562, 0.871], ["Al", 0.3487, 0.669, 0.8209], ["O", 0.2815, 0.6241, 0.6508], ["Ti", 0.6619, 0.9314, 0.6782], ["O", 0.6881, 0.8036, 0.6495], ["O", 0.5282, 0.4806, 0.8633], ["O", 0.6595, 0.3425, 0.6541], ["Al", 0.5084, 0.8684, 0.8774], ["O", 0.1397, 0.325, 0.652], ["O", 0.5128, 0.4275, 0.7061], ["Al", 0.6699, 0.4764, 0.7316], ["O", 0.3255, 0.8992, 0.7063], ["O", 0.6405, 0.6462, 0.9145], ["Al", 0.4726, 0.05, 0.7197], ["O", 0.1856, 0.7171, 0.9142], ["O", 0.9223, 0.2173, 0.7367], ["O", 0.6355, 0.0755, 0.7047], ["Al", 0.2396, 0.08, 0.8984], ["Al", 0.8559, 0.9464, 0.7802], ["Al", 0.4357, 0.3065, 0.848], ["O", 0.1265, 0.0961, 0.8113], ["O", 0.591, 0.3034, 0.8504], ["Al", 0.5124, 0.4846, 0.9007], ["O", 0.5429, 0.5066, 0.6526], ["Ti", 0.9395, 0.7139, 0.7724], ["O", 0.3642, 0.2038, 0.963], ["O", 0.8203, 0.7163, 0.8611], ["O", 0.6637, 0.2882, 0.9599], ["Ti", 0.802, 0.7748, 0.9342], ["O", 0.5563, 0.0462, 0.8771], ["O", 0.4703, 0.3236, 0.9174], ["O", 0.3363, 0.7059, 0.7446], ["O", 0.9374, 0.7153, 0.9125], ["O", 0.2669, 0.4869, 0.7009], ["O", 0.1716, 0.8111, 0.9605], ["Ti", 0.6987, 0.6592, 0.6708], ["O", 0.5241, 0.4021, 0.7588], ["Ti", 0.8385, 0.4773, 0.6702], ["O", 0.0544, 0.0257, 0.65], ["Ti", 0.0964, 0.0992, 0.8496], ["O", 0.3542, 0.6959, 0.9607], ["Al", 0.0068, 0.3135, 0.8763], ["O", 0.4559, 0.495, 0.9623], ["O", 0.0766, 0.4899, 0.8715], ["Al", 0.2176, 0.7547, 0.7296], ["O", 0.9474, 0.6014, 0.8003], ["O", 0.7729, 0.6444, 0.7491], ["O", 0.4352, 0.5932, 0.7985], ["O", 0.3566, 0.0426, 0.8059], ["O", 0.0908, 0.7623, 0.7501], ["Al", 0.3313, 0.8505, 0.9368], ["Al", 0.4822, 0.7325, 0.7708], ["O", 0.5232, 0.6472, 0.7405], ["Ti", 0.0197, 0.5639, 0.8317], ["O", 0.903, 0.9959, 0.8494], ["Al", 0.3279, 0.336, 0.941], ["O", 0.9645, 0.4938, 0.9545], ["O", 0.1634, 0.6516, 0.696], ["O", 0.647, 0.8706, 0.8582], ["O", 0.7086, 0.7743, 0.7008], ["O", 0.7713, 0.5526, 0.6968], ["O", 0.1444, 0.1807, 0.7033], ["O", 0.9304, 0.8469, 0.7917], ["O", 0.465, 0.8082, 0.9141], ["O", 0.4961, 0.0374, 0.7564], ["Al", 0.3148, 0.7873, 0.6755], ["O", 0.9656, 0.0003, 0.9596], ["Ti", 0.0215, 0.1663, 0.9394], ["Ti", 0.7677, 0.0569, 0.8315], ["Ti", 0.6801, 0.2241, 0.8707], ["O", 0.2976, 0.1746, 0.8656], ["O", 0.9682, 0.2704, 0.9137], ["O", 0.2733, 0.1682, 0.7544]]}, "definitions": "The barrier for holes is the channel's valence edge less the insulator's, and that for electrons is the insulator's conduction edge less the channel's. By our own rule, the glass's valence edge passes over one filled level for every 20 anions, which in oxides usually puts it 0.2 to 0.7 eV under the highest, and with nitrogen can put it further. Its conduction edge passes over up to as many empty levels that are spread over fewer than ten atoms.", "run_times": ["r²SCAN and HSE06 on the channel's crystal (4 atoms): 11 s on 16 vCPUs (Intel Xeon).", "melt, quench and vibrations of the glass with PET-MAD, 6 runs (116 atoms): 2,642 to 3,675 s each on 4 vCPUs (AMD EPYC).", "r²SCAN relaxation of the glass in the DFT code, 6 runs (116 atoms): 158 to 396 s each on 16 vCPUs (AMD EPYC, Intel Xeon).", "levels of the glass in the DFT code, once with HSE06 and twice with dielectric-dependent PBE0, 6 runs (116 atoms): 231 to 496 s each on 16 vCPUs (AMD EPYC, Intel Xeon).", "melt and quench of the insulator on the channel with PET-MAD, 10 runs (293 atoms): 660 to 1,867 s each on 16 vCPUs (AMD EPYC, Intel Xeon).", "r²SCAN relaxation of the stack in the DFT code, 10 runs (383 atoms): 359 to 759 s each on 16 vCPUs (AMD EPYC, Intel Xeon)."]}